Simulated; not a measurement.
{"material": "amorphous Sn₃₉In₂₂Zn₂₂Al₁₇ oxide", "nominal_atomic_percent": {"Al": 6.58, "In": 8.51, "O": 61.32, "Sn": 15.09, "Zn": 8.51}, "how_its_cells_were_made": "The learned potential PET-MAD-S 1.6 cooled 6 melts of about 100 atoms (starting temperature 3400 to 4000 K) at 76 to 89 K/ps, with its pressure corrected to DFT's, to 45% of their starting temperature, and then to 300 K in a few ps. VASP, in r²SCAN+rVV10 without spin, then relaxed each glass's atoms and volume at 0 K. Springs kept the hot anions from pairing. So fast a quench leaves more disorder than a real glass has, and the composition may really crystallise or unmix.", "cells": 6, "density": {"method": "The volume that VASP's r²SCAN+rVV10 gave after the learned potential's quench.", "known_error": "It was 4% from the measured density (root mean square) in 45 oxide glasses and dense films.", "g_per_cm3": 5.94}, "thermal_conductivity": {"method": "Calculated by the harmonic theory of Allen and Feldman, in r²SCAN+rVV10 without spin, by our plane-wave PAW DFT code. That relaxed each cell's atoms again at its volume, to 0.003 eV/Å, and found its force constants by perturbation theory, at 500 eV and Γ. They were interpolated to 4×4×4 wavevectors, with the long-ranged forces of the Born charges. A mode's diffusivity sums its couplings to the others by the heat flux, and we gave that sum's delta function a Gaussian's standard deviation of 1.1 meV, which is four spacings of the lower half of the modes. The modes have Bose–Einstein statistics, and the structure is frozen at every temperature. Anharmonicity, the long free paths of sound waves, any electrons' heat and a film's interfaces are left out.", "known_error": "It usually reads low, and it failed its check on films. For about 55 bulk oxide glasses at room temperature, it gave a median 0.8 of the measured value, and 0.65 to 1.1 for eight in ten. About a quarter of those were measured as diffusivities, which we multiplied by our own heat capacities. For 19 oxide and nitride films the median was 0.8 too, but that range was 0.5 to 1.6, and it predicted the changes between one laboratory's films no better than assuming none. In–Zn and In–Ga–Zn oxides read 0.45 to 0.75, and no oxide of Hf or Zr could be checked. Other temperatures are nearly unchecked, and the cold values can be much lower still, as Si₃N₄'s was at 100 K.", "numerical_tests": "In tests on three to fourteen oxide cells each, other k-points, a higher cutoff or HSE06 moved the value at 300 K by under 2%. Twice the atoms moved Al₂O₃'s by 2%, and SiO₂'s by −1 ± 8%. VASP's force constants, with our own sum, agreed within 3% in two cells.", "at_300_k_w_per_m_k": 0.775, "its_standard_error_over_the_cells": 0.01, "by_cell_at_300_k_w_per_m_k": {"1": 0.813, "2": 0.784, "3": 0.777, "4": 0.791, "5": 0.729, "6": 0.758}, "thermal_diffusivity_at_300_k_mm2_per_s": 0.311, "by_temperature_w_per_m_k": {"100 K": 0.419, "150 K": 0.558, "200 K": 0.657, "250 K": 0.726, "300 K": 0.775, "400 K": 0.836, "500 K": 0.869, "600 K": 0.889}}, "minimum_thermal_conductivity": {"method": "Cahill and Pohl's formula, for comparison, with the speeds of sound from Voigt's averages of VASP's r²SCAN+rVV10 elastic constants. For those a learned potential proposed how the ions follow a strain.", "known_error": "For about 75 oxides and nitrides, the value at 300 K was a median 1.0 times the measured one, and 0.7 to 1.6 for eight in ten. Such cells' Young's moduli average about a fifth under the measured ones, so the speeds are probably a tenth low.", "longitudinal_and_transverse_speeds_km_per_s": [5.37, 2.72], "at_300_k_w_per_m_k": 0.98, "at_high_temperature_w_per_m_k": 1.1}, "thermodynamics": {"method": "Our harmonic sums over the same r²SCAN+rVV10 modes of our DFT code, at constant volume.", "known_error": "They weren't checked against measurements. They leave out anharmonicity, expansion, the glass transition and the configurational entropy.", "heat_capacity_j_per_g_k": {"100 K": 0.176, "150 K": 0.262, "200 K": 0.33, "250 K": 0.381, "300 K": 0.419, "400 K": 0.468, "500 K": 0.495, "600 K": 0.512}, "vibrational_entropy_at_300_k_j_per_k_and_mole_of_atoms": 20.0, "zero_point_energy_mev_per_atom": 68.4}, "vibrations": {"method": "Our sums over the same harmonic r²SCAN+rVV10 modes and Allen–Feldman diffusivities of our DFT code, with the cells pooled. A participation ratio is 1 where all atoms share a mode's energy equally.", "known_error": "They weren't checked against measurements. In four cells of various glasses, VASP's wavenumbers agreed within about 5 cm⁻¹ (root mean square). So small a cell describes the lowest band poorly, and overstates a localised mode's participation ratio.", "columns": ["per cent of the modes", "their mean diffusivity in mm²/s", "per cent of the conductivity at 300 K", "their mean participation ratio at Γ", "per cent of the infrared intensity at Γ, by the Born charges of every cell"], "by_wavenumber_per_cm": {"0 to 50": [1.5, 0.903, 5.7, 0.14, 0.2], "50 to 100": [7.7, 0.495, 16.1, 0.25, 1.0], "100 to 150": [10.5, 0.412, 17.8, 0.3, 1.6], "150 to 200": [9.2, 0.37, 13.7, 0.35, 3.5], "200 to 250": [8.6, 0.309, 10.3, 0.38, 5.6], "250 to 300": [7.3, 0.242, 6.5, 0.38, 7.2], "300 to 350": [6.7, 0.219, 5.1, 0.33, 7.7], "350 to 400": [6.3, 0.212, 4.4, 0.29, 8.7], "400 to 450": [6.1, 0.209, 3.9, 0.29, 10.9], "450 to 500": [6.3, 0.237, 4.2, 0.28, 11.3], "500 to 550": [6.3, 0.245, 4.0, 0.27, 9.8], "550 to 600": [5.6, 0.23, 3.0, 0.25, 9.1], "600 to 650": [4.9, 0.21, 2.2, 0.21, 6.5], "650 to 700": [4.4, 0.181, 1.5, 0.16, 5.7], "700 to 750": [3.8, 0.14, 0.9, 0.13, 4.3], "750 to 800": [2.2, 0.1, 0.3, 0.08, 2.9], "800 to 850": [1.7, 0.061, 0.1, 0.05, 2.5], "850 to 900": [0.5, 0.035, 0.0, 0.03, 0.9], "900 to 950": [0.2, 0.02, 0.0, 0.02, 0.4], "1000 to 1050": [0.1, 0.029, 0.0, 0.02, 0.2]}}, "dielectric_response": {"method": "Perturbation theory in r²SCAN+rVV10 by our DFT code, on a shifted 2×2×2 mesh, with the ions' part from the harmonic modes at Γ. One soft mode can dominate that part in a cell, so these are medians over every cell.", "known_error": "These weren't themselves checked against measurements. In 356 oxide cells both constants were a median 2% above those of a method in VASP, whose static constant erred by about 25% against measured oxides. That one was 1.6 to 1.8 times too high for five of nine films with much La or Zr, and only 0.4 to 0.6 of the four highest measured constants, those of Nb₂O₅, SrTa₂O₆, LaLuO₃ and a bismuth borate.", "electronic_dielectric_constant": 4.03, "static_dielectric_constant": 13.8, "mean_born_charges_e": {"Al": 2.88, "In": 3.25, "O": -2.04, "Sn": 3.97, "Zn": 2.18}}, "run_times": ["r²SCAN+rVV10 relaxation, perturbation theory with a field and Allen–Feldman sums in our DFT code, 6 runs (98 to 101 atoms): 517 to 816 s each on 16 vCPUs (AMD EPYC, Intel Xeon)."]}